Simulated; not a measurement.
{"formula": "Cs2Pu3Se6", "space_group": "C2/m", "property": "relaxed structure and formation energy", "method": {"name": "r²SCAN+rVV10", "program": "dft", "known_error": "On compounds of Pa to Cm in our tests, with or without rVV10, it missed over 50 measured formation enthalpies by 0.07 to 0.08 eV per atom and 147 volumes by 2.2% on average."}, "notes": ["A learned potential took the relaxation's first steps, and DFT finished it. No distortion of lower symmetry was looked for, except any that an order of spins or orbitals brings, so the crystal may be unstable against one.", "The values with spin–orbit coupling rest on a further run, with no atom moved and the spins started along c. All the others leave it out. With Pa to Cm we haven't tested the coupling's effect on the formation energy against measurement, and it can differ much between functionals and between programs.", "The hull is built from a list of measured and predicted phases of these elements, in the same method. Most of those were relaxed by a learned potential and then loosely by DFT, which in a few left the potential's cell as it was.", "In our tests the cohesive energies of Th to Cm missed by up to 1 eV per atom.", "The density takes Pu's mass number as 244.", "A label such as Pu1 counts that element's sites, in the structure's order.", "The formation energy is relative to bcc Cs, distorted δ-Pu (not its usual form, antiferromagnetic in r²SCAN+rVV10, unlike the real metal) and trigonal Se.", "Our list of phases has no other structure of this formula, so none was compared.", "A partly filled 5f shell has several states in r²SCAN, and a calculation can end in one that is up to 0.1 eV per atom above the lowest, with another gap and another ranking of the magnetic orders.", "The moments on plutonium are the spins alone, without the orbital moment, which opposes the spin and is usually as large or larger. The real moments on plutonium, and their order, may be quite different, or they may vanish. With five 5f electrons plutonium's real moment is about 1 μB at most, and with six it is zero, so a larger spin here doesn't mean a larger real moment.", "Plutonium has no stable isotope, so this crystal is radioactive.", "r²SCAN+rVV10 can give a metal moments that are too large, or that the real one lacks, and can choose the wrong order."], "caution": "Some of these results are doubtful; see the notes after them.", "values": {"formation_energy_eV_per_atom": -1.77, "energy_above_hull_meV_per_atom": 14, "cohesive_energy_eV_per_atom": 4.4, "band_gap_eV": 0.0, "states_at_fermi_level_per_eV_per_atom": 0.69, "unenhanced_sommerfeld_coefficient_mJ_per_K2_per_mol_of_atoms": 1.64, "density_g_per_cm3": 6.21, "volume_Å3_per_atom": 35.75, "magnetic_order": "antiferromagnetic", "kind_of_order_is_decided_in_this_method": true, "net_moment_μB_per_formula_unit": 0.0, "formation_energy_with_spin_orbit_eV_per_atom": -1.767, "band_gap_with_spin_orbit_eV": 0.0, "states_at_fermi_level_with_spin_orbit_per_eV_per_atom": 0.96, "dimensions_of_bonding": 3, "is_polar": false, "nearest_neighbours_Å": {"Pu–Se": 2.88, "Cs–Se": 3.62}, "neighbours": {"Cs": "6 Se at 3.62 Å", "Pu1": "6 Se (2 at 2.88 and 4 at 2.89 Å) [PuSe₆ octahedron, angles 86 to 94°]", "Pu2": "6 Se (4 at 2.89 and 2 at 2.90 Å) [PuSe₆ octahedron, angles 85 to 95°]", "Se1": "3 Pu (1 at 2.88 and 2 at 2.90 Å) and 2 Cs at 3.62 Å", "Se2": "3 Pu at 2.89 Å and 2 Cs at 3.62 Å"}, "lowest_mixture_of_other_formulas": [{"formula": "CsPuSe2", "space_group": "P6_3/mmc", "share_of_atoms": 0.727, "formation_energy_eV_per_atom": -1.832, "structure_is_from": "Alexandria"}, {"formula": "PuSe2", "space_group": "P2_1/c", "share_of_atoms": 0.273, "formation_energy_eV_per_atom": -1.658, "structure_is_by_analogy": true}], "energy_above_that_mixture_meV_per_atom": 14}, "structure": {"cell": {"a": 7.396, "b": 12.619, "c": 8.757, "beta": 105.75}, "sites": [["Cs", "4g", 0, 0.1684, 0], ["Pu", "2c", 0, 0, 0.5], ["Pu", "4h", 0, 0.3343, 0.5], ["Se", "4i", 0.2683, 0, 0.3146], ["Se", "8j", 0.2266, 0.1675, 0.682]], "relaxed_in": "r²SCAN+rVV10", "before_relaxation": {"source": "a calculated one from the Alexandria database", "space_group": "C2/m", "cell": {"a": 7.343, "b": 12.718, "c": 8.851, "beta": 106.04}, "sites": [["Cs", "4g", 0, 0.1668, 0], ["Pu", "2c", 0, 0, 0.5], ["Pu", "4h", 0, 0.3336, 0.5], ["Se", "4i", 0.2733, 0, 0.3209], ["Se", "8j", 0.2261, 0.1669, 0.6791]]}}, "notes_on_the_results": {"notes": ["The states at the Fermi level are averaged over about 0.1 eV. Its bands overlap so little that this average may be what gives it most of them, so they and the Sommerfeld coefficient are only rough.", "Through its 6 Se, each Pu shares edges with 6 Pu. That count leaves out Cs.", "The relaxed crystal is itself among the listed phases, one from Alexandria.", "In its magnetic order, a distortion strains the crystal by up to 0.6%, which is averaged out in the structure that is given.", "Any gap is under 0.05 eV, as the valence and conduction bands touch or nearly do. r²SCAN puts the filled 5f levels of plutonium too high and the empty ones too low, which can close a gap.", "Spin–orbit coupling's change in the states at the Fermi level is so large that it may come from a sharp peak in the density of states, and is then unreliable."]}, "run_times": {"relaxation_and_ground_state": ["The learned potential PET-OMat, first guess at the structure, which DFT may not use (11 atoms): 7 s on 4 vCPUs (AMD EPYC).", "r²SCAN+rVV10 single point (11 atoms, 24 k-points, spin-polarised): 3.9 min on 4 vCPUs (Intel Xeon).", "r²SCAN+rVV10 single point, 17 runs (spin-polarised, light settings): from 60 s (11 atoms, 100 k-points) to 19 min (22 atoms, 50 k-points) on 16 vCPUs, summing to 85 min.", "r²SCAN+rVV10 single point, 4 runs (22 atoms, spin-polarised): from 6.8 min (48 k-points, light settings) to 42 min (140 k-points) on 32 vCPUs (AMD EPYC), summing to 89 min.", "r²SCAN+rVV10 relaxation, with its SCF unconverged (11 atoms, 100 k-points, spin-polarised): 2.5 min on 16 vCPUs (AMD EPYC).", "r²SCAN+rVV10 relaxation, 6 runs (spin-polarised): from 7.8 min (11 atoms, 245 k-points, 4 steps) to 26 min (11 atoms, 100 k-points, 10 steps) on 16 vCPUs, summing to 91 min.", "r²SCAN+rVV10 relaxation, 4 runs (22 atoms, spin-polarised): from 36 min (60 k-points, 7 steps) to 48 min (140 k-points, 2 steps) on 32 vCPUs, summing to 2.7 h.", "r²SCAN+rVV10 single point with band energies (22 atoms, 120 k-points, bands at 214 k-points, spin-polarised): 15 min on 16 vCPUs (Intel Xeon).", "r²SCAN+rVV10 single point with density of states (22 atoms, 24 k-points, 192-point k-mesh for the density of states, spin-polarised): 3.3 min on 16 vCPUs (AMD EPYC).", "r²SCAN+rVV10+SOC single point with density of states (22 atoms, 24 k-points, 192-point k-mesh for the density of states): 91 min on 16 vCPUs (Intel Xeon).", "Together these used 210 vCPU-hours."]}}